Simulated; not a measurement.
{"formula": "HfTiCl6", "space_group": "P-31c", "property": "refractive index and optical absorption", "method": {"name": "r²SCAN+U+rVV10 by independent particles, moved to HSE06's gap, without excitons, local fields, phonons or spin–orbit coupling", "program": "dft", "known_error": "We have no test on magnets, and in our tests on 54 other crystals with direct gaps over 1.2 eV, it missed the refractive index measured below the gap by 3% on average."}, "notes": ["In a magnet one shift for all transitions is crude, and those within an ion's own shell, which colour many such crystals, are missing. Local fields would lower the index and the absorption most for light polarised perpendicular to its layers. In our tests on four layered semiconductors, that index less the one within the layers was 0.2 to 0.6 too high, so a large birefringence may be half the real one, and a small one many times too small or of the wrong sign.", "HSE06 can hold up moments and open a false gap in a compound that is really a metal, as many with one d electron or a mixed valence are.", "The onsets share the error of HSE06's gap. In our tests on 44 magnetic insulators of 3d metals, HSE06 missed the measured gap, mostly an edge of absorption, by 0.7 eV on average, and was usually too wide.", "The remaining notes are on the crystal's structure and ground state.", "In our tests on five chlorides and bromides, the gap in r²SCAN with a U was up to 1.5 eV too narrow.", "r²SCAN+U+rVV10 can choose the wrong magnetic order, or give one to a crystal that really has none."], "caution": "Some of these results are doubtful; see the notes after them.", "structure": {"cell": {"a": 6.293, "c": 11.664}, "sites": [["Hf", "2c", "1/3", "2/3", 0.25], ["Ti", "2a", 0, 0, 0.25], ["Cl", "12i", 0.0151, 0.3444, 0.1292]], "relaxed_in": "r²SCAN+U+rVV10 (U = 1.4 eV on Ti)", "starting_structure": "a calculated one from the Open Quantum Materials Database"}, "values": {"refractive_index_at_long_wavelengths": 1.95, "electronic_permittivity": 3.8, "refractive_index_at_589_nm": 2.17, "refractive_index_at_589_nm_by_polarisation": {"across c": 2.29, "along c": 1.93}, "birefringence_at_long_wavelengths": 0.108, "birefringence_at_589_nm": 0.391, "abbe_number": null, "onset_of_direct_absorption_at_1_per_μm_eV": 2.07, "onset_above_band_gap_eV": 0.06, "onset_of_direct_absorption_at_10_per_μm_eV": 2.47, "direct_absorption_at_589_nm_per_μm": 2.1, "efficiency_of_an_ideal_solar_cell_0.5_μm_thick_by_direct_absorption_percent": 16.0}, "ground_state": {"method": "r²SCAN+U+rVV10", "program": "dft", "energy_above_hull_meV_per_atom": 0, "magnetic_order": "antiferromagnetic"}, "notes_on_the_results": {"notes": ["Every transition is moved up by 0.52 eV, which makes the least direct gap 2.04 eV, as in HSE06. The band gap in HSE06 is 2.00 eV, and without phonons nothing is absorbed between the two.", "The transition across r²SCAN+U+rVV10's least direct gap is weak: its Kane energy 2|p|²/m is 0.02 eV, as a mean over polarisations (0.03 across c and 0.00 along c). Several states lie at each end, and the Kane energy is summed over those at one end. No transition at that point up to 3.0 eV higher has a mean Kane energy of 1 eV.", "Some polarisation reaches 1 per μm at 2.04 eV, and at 2.41 eV all of them do, a spread of 0.37 eV. By axis, it is first reached at 2.05 eV across c and 2.41 eV along c. In between, the strongest absorption falls back to 1.9 per μm, at 2.35 eV.", "Up to 9 eV, the mean ε₂, smoothed by 0.1 eV, has peaks of 2.0 at 2.6 eV, 5.1 at 5.7 eV, 1.9 at 7.2 eV and 4.9 at 8.4 eV.", "Light of 589 nm lies above the direct gap, so the index there is the real part of a complex one, which we haven't tested and which can change fast with the wavelength. The mean index rises by 0.0510 from 656 to 486 nm, for an Abbe number of 22.9, which doesn't count, since the crystal absorbs at or near those wavelengths.", "Sunlight (AM1.5G) offers 14.5 mA/cm² above the band gap of 2.00 eV, of which a film 500 nm thick on a mirror, with no reflection at its front, absorbs 10.3. With only the radiative loss of a perfect absorber with that gap, a film's efficiency would be 16.0%.", "The order of its spins splits polarisations that the given structure makes alike, so the spread of the onsets is unsure, and the birefringence may owe something to that order."]}, "run_times": {"this_property": ["HSE06 single point with band energies (32 atoms, 8 k-points, bands at 4 k-points, spin-polarised): 74 s on 32 vCPUs (Intel Xeon).", "r²SCAN+U+rVV10 single point with independent-particle optics (32 atoms, 72 k-points, 345 bands, k·p interpolation between the k-points, spin-polarised): 5.1 min on 16 vCPUs (Intel Xeon).", "r²SCAN+U+rVV10 single point with independent-particle optics (32 atoms, 72 k-points, 1 k-point for the optics, 96 empty bands, spin-polarised): 2.1 min on 16 vCPUs (Intel Xeon).", "Together these used 2.6 vCPU-hours."]}}